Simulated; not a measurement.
{"formula": "Ag3Sc3ZrS8", "space_group": "R-3m", "property": "band gap", "method": {"name": "HSE06, without phonons or spin–orbit coupling, but for the values that name the coupling", "program": "dft", "known_error": "In our tests on nine compounds of Cu with an early transition metal, HSE06 was usually too wide, by 0.3 eV on average, and in two such oxides of Ag it was within 0.25."}, "notes": ["Coordinates of k are in the reciprocal axes of the conventional cell."], "values": {"band_gap_eV": 2.16, "gap_type": "indirect", "valence_top_at": "zone-boundary point k = (0, 0, 1.5)", "conduction_bottom_at": "Γ", "least_direct_gap_eV": 2.27, "least_direct_gap_at": "zone-boundary point k = (0, 0, 1.5)", "band_gap_with_spin_orbit_eV": 2.14}, "structure": {"cell": {"a": 7.498, "c": 19.042}, "sites": [["Ag", "9d", 0.5, 0, 0.5], ["Sc", "9e", 0.5, 0, 0], ["Zr", "3a", 0, 0, 0], ["S", "6c", 0, 0, 0.2582], ["S", "18h", 0.1661, 0.8339, 0.0746]], "relaxed_in": "r²SCAN", "starting_structure": "a calculated one from the Alexandria database"}, "ground_state": {"method": "r²SCAN", "program": "dft", "energy_above_hull_meV_per_atom": 42, "band_gap_eV": 1.49, "magnetic_order": "none"}, "notes_on_the_results": {"notes": ["The gap with spin–orbit coupling is HSE06's, less the 0.02 eV that the coupling takes from the gap in r²SCAN on this structure."]}, "run_times": {"this_property": ["HSE06 single point (15 atoms, 4×4×4 k-mesh): 20 s on 16 vCPUs (AMD EPYC).", "r²SCAN+SOC single point with band energies (15 atoms, 3×3×3 k-mesh, with a search for the band edges over many further k-points): 10 s on 16 vCPUs (AMD EPYC).", "Together these used 8.0 vCPU-minutes.", "Of these, the runs added for a study of the band edges with spin–orbit coupling (methods run: r²SCAN+SOC) used 2.7 vCPU-minutes.", "A calculation may also rest on runs that weren't added for it."]}}